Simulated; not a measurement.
{"formula": "K2VCl6", "space_group": "Immm", "property": "electric field gradients and quadrupole couplings", "method": {"name": "r²SCAN+U+rVV10 (U = 1 eV on V)", "program": "dft", "known_error": "In our tests on 74 crystals, none a known magnet or with a U, 83 quadrupole couplings lay typically 10% from the measured ones, but small ones can be far off, and in four salts with nearly degenerate d orbitals Fe's Mössbauer splittings were mostly 1.6 to 3 times too large."}, "notes": ["The gradients are for atoms at rest. Vzz is the tensor's principal value of largest size. A coupling is the size of eQVzz/h, for the isotope's tabulated quadrupole moment Q (Stone, IAEA, INDC(NDS)-0833, 2021). A site's number counts its element's sites in the structure's order.", "The gradients are those of the magnetic state, whose order, uneven filling of the orbitals or slight distortion can give a site a gradient or an asymmetry that the structure's symmetry forbids. Where it makes a site's atoms differ, the largest is given. An NQR line leaves out the hyperfine field of that order, which would split it.", "The remaining notes are on the crystal's structure and ground state.", "In our tests on five chlorides and bromides, the gap in r²SCAN with a U was up to 1.5 eV too narrow.", "r²SCAN+U+rVV10 can choose the wrong magnetic order, or give one to a crystal that really has none.", "A U can give moments to a compound with one d electron that really has none, as it does the metal SrVO₃, and VO₂, whose ions really pair.", "With a U, an order of the d orbitals can distort a crystal far more than it really does."], "caution": "The crystal's structure or ground state is in some doubt; see the notes after the results.", "values": {"sites": {"K": {"Vzz_1e21_V_per_m2": -0.28, "asymmetry": 0.55, "isotope": "39K", "quadrupole_coupling_size_MHz": 0.408, "highest_NQR_line_MHz": 0.214}, "V": {"Vzz_1e21_V_per_m2": 9.64, "asymmetry": 0.12, "isotope": "51V", "quadrupole_coupling_size_MHz": 12.1, "highest_NQR_line_MHz": 2.59}, "Cl1": {"Vzz_1e21_V_per_m2": 10.6, "asymmetry": 0.38, "Vzz_axis": "along c (towards a neighbouring V)", "isotope": "35Cl", "quadrupole_coupling_size_MHz": 20.8, "highest_NQR_line_MHz": 10.7}, "Cl2": {"Vzz_1e21_V_per_m2": 10.3, "asymmetry": 0.18, "Vzz_axis": "towards a neighbouring V", "isotope": "35Cl", "quadrupole_coupling_size_MHz": 20.3, "highest_NQR_line_MHz": 10.2}}}, "structure": {"cell": {"a": 6.715, "b": 6.768, "c": 9.815}, "sites": [["K", "4i", 0, 0, 0.2507], ["V", "2b", 0, 0.5, 0.5], ["Cl", "4j", 0.5, 0, 0.2376], ["Cl", "8n", 0.2587, 0.2416, 0]], "relaxed_in": "r²SCAN+U+rVV10 (U = 1 eV on V)", "starting_structure": "a calculated one from the Materials Project"}, "ground_state": {"method": "r²SCAN+U+rVV10", "program": "dft", "energy_above_hull_meV_per_atom": 0, "magnetic_order": "ferromagnetic", "kind_of_order_is_decided_in_this_method": false}, "notes_on_the_results": {"notes": ["By Löwdin's projections, Cl1's p orbital along the axis of Vzz holds 1.71 electrons, and the two across it 1.91 each on average; Cl2's p orbital along the axis of Vzz holds 1.70 electrons, and the two across it 1.89 each on average. These counts move charge from anions to cations, so they compare only between sites with like neighbours, and to about 0.03 electron. In our tests such counts followed large changes of a gradient, but not always those of about 10%.", "The remaining notes are on the crystal's structure and ground state.", "The crystal's structure is within 0.1 Å of space group I4/mmm.", "The crystal's relaxation began in space group Fm-3m with 9 atoms in the primitive cell, and didn't keep that symmetry.", "The magnetic order is undecided, since the lowest states are too close to rank with confidence.", "The gap depends on the order: in r²SCAN+U+rVV10 and on the same k-points, another state, with opposed spins and no net moment, has a gap that is 0.29 eV wider.", "The electrons with a U may settle in several states, and this is the lowest that a search found in this cell."]}, "run_times": {"this_property": ["r²SCAN+U+rVV10 single point with electric field gradients (9 atoms, 6×6×6 k-mesh, spin-polarised): 34 s on 16 vCPUs (AMD EPYC).", "r²SCAN+U+rVV10 single point (9 atoms, 6×6×6 k-mesh, spin-polarised): 19 s on 16 vCPUs (Intel Xeon).", "Together these used 14 vCPU-minutes."]}}